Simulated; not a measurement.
{"formula": "NaMnF3", "space_group": "Pnma", "property": "the elastic constants, and the bulk, shear and Young's moduli", "method": {"name": "small strains, starting from the crystal as relaxed in PBE", "program": "our DFT code", "run_in": "PBE", "as_run": ["Our DFT code strained the relaxed crystal, in PBE."], "in_general": "The cell is strained slightly along each independent direction, its atoms are relaxed, and the elastic constants are read from the stresses, in the ground state's own method and magnetic order. The moduli are Hill's means for a dense polycrystal at 0 K. They say how a perfect crystal gives at first, and nothing of when it yields or breaks. Our DFT code, VASP or ABINIT gives the forces and stresses, and our own scripts fit the constants to them. Outside our DFT code they also relax the atoms, and they correct VASP's stress for its cutoff."}, "notes": ["Our DFT code strained the relaxed crystal, in PBE."], "values": {"bulk_modulus_in_GPa": 60, "shear_modulus_in_GPa": 25, "Young's_modulus_in_GPa": 66}, "structure": {"cell": {"a": 5.812, "b": 8.094, "c": 5.599}, "sites": [["Na", "4c", 0.0557, 0.25, 0.5155], ["Mn", "4a", 0, 0, 0], ["F", "4c", 0.4489, 0.25, 0.3843], ["F", "8d", 0.1978, 0.5613, 0.306]], "relaxed_in": "PBE", "starting_structure": "a measured one from the Crystallography Open Database"}, "notes_on_the_results": {"notes": ["Elastic constants in GPa (atoms relaxed under strains of about 1%, x along a and y in the plane of a and b): C₁₁ = 106, C₁₂ = 40.7, C₁₃ = 47.4, C₂₂ = 94.6, C₂₃ = 37.1, C₃₃ = 88.2, C₄₄ = 20.9, C₅₅ = 26.7, C₆₆ = 24.5.", "A polycrystal, by Hill's mean: bulk modulus 59.6 GPa, shear modulus 25.1 GPa, Young's modulus 66.1 GPa, Poisson's ratio 0.32."]}, "run_times": {"this_calculation": ["Our DFT code, PBE relaxation in a fixed cell for the elastic constants, 7 runs (20 atoms, 72 k-points, spin-polarised): from 13 s (3 steps) to 38 s (4 steps) on 16 vCPUs, summing to 2.7 min."]}}